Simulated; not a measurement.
{"formula": "LaTaO4", "space_group": "P2_1/c", "property": "point defect", "of": {"defect": "interstitial O"}, "method": {"name": "HSE06 supercell at one k-point, with the atoms held where r²SCAN left them after a search in PBEsol, and corrected for its size", "program": "VASP 6.6.1, with our DFT code for the band gap and the permittivities, and pydefect 0.10.1 for the correction", "known_error": "This sort of defect wasn't checked systematically, but donors' levels deeper than 0.1 eV were 0.3 eV from measured ones on average, and anion vacancies' 0.5 eV."}, "notes": ["Charges from +4 to −2 were calculated, in a supercell of 48 atoms whose images lie 9.5 Å apart. There, at one mean-value k-point, away from Γ, VASP relaxed 24 defect structures with PBEsol, and then, with r²SCAN, the best at each charge that the defect held. A relaxation stops, often at its first step in the second functional, once it is predicted to gain under 4 meV more in the first or 8 meV in the second, and that gain is counted. One that runs out of steps may have up to 50 meV left. The size correction (after Kumagai and Oba) uses a static permittivity of 28 to 120 by axis.", "Each charge's spin was chosen at a k-point that splits degenerate levels, and in PBEsol unless another came close there, so a higher one may be the true one. Only its likeliest places were calculated, so a lower one may have been missed. Only the nearest neighbours are listed, so longer bonds may be left out.", "The remaining notes are on the crystal's structure and ground state.", "In a wide-gap oxide of Ti, V, Nb, Ta, Mo or W, the gap in r²SCAN is typically 0 to 15% below the measured edge of absorption, by our tests."], "caution": "Some of these results are doubtful; see the notes after them.", "values": {"host_band_gap_eV": 5.03, "stable_charges": [4, 2, 0, -2], "further_charges_may_be_stable": true, "transition_levels": [{"charges": "+4/+2", "above_valence_band_eV": 0.66, "below_conduction_band_eV": 4.37}, {"charges": "+2/0", "above_valence_band_eV": 1.01, "below_conduction_band_eV": 4.02}, {"charges": "0/-2", "above_valence_band_eV": 2.67, "below_conduction_band_eV": 2.36}]}, "structure": {"cell": {"a": 7.67, "b": 5.576, "c": 7.822, "beta": 101.4}, "sites": [["La", "4e", 0.1552, 0.2275, 0.4027], ["Ta", "4e", 0.3329, 0.7344, 0.197], ["O", "4e", 0.1183, 0.5171, 0.1686], ["O", "4e", 0.1649, -0.01, 0.1368], ["O", "4e", 0.332, 0.6662, 0.9479], ["O", "4e", 0.4474, 0.083, 0.7894]], "relaxed_in": "r²SCAN", "starting_structure": "a measured one from the Crystallography Open Database"}, "ground_state": {"method": "r²SCAN", "program": "our DFT code", "energy_above_hull_meV_per_atom": 0, "magnetic_order": "none"}, "notes_on_the_results": {"notes": ["VASP then ran HSE06 on seven of the defect's structures and on the perfect cell, with the atoms held. Those are the states that were stable in r²SCAN or might become so, and the hybrid hasn't tested any other charge. The valence-band top is the perfect cell's highest level, moved by r²SCAN's step from its k-point to the true top, and the gap of 5.0 eV is HSE06's by our DFT code. These values leave out spin–orbit coupling, which narrows the ground state's gap by 0.05 eV.", "As the Fermi level rises through the gap, the defect's charge goes from +4 to +2, then 0, then −2. (+4/+2) lies 0.66 eV above the valence-band top and 4.37 eV below the conduction-band bottom. It takes more than one electron at once (negative U), and there the charge +3 lies 0.14 eV higher. (+2/0) lies 1.01 eV above the valence-band top and 4.02 eV below the conduction-band bottom. It takes more than one electron at once, but there the charge +1 lies 0.06 eV higher, so near that a negative U isn't shown. (0/−2) lies 2.67 eV above the valence-band top and 2.36 eV below the conduction-band bottom. It takes more than one electron at once (negative U), and there the charge −1 lies 0.18 eV higher.", "Counting from the valence-band top, the study from r²SCAN's energies, in the same gap, has (+4/+2) at 0.77 eV; (+2/+1) at 0.90 eV; (+1/0) at 0.94 eV; (0/−2) at 2.54 eV.", "At a charge of −2, it has 2 Ta at 2.01 to 2.05 Å, 3 O at 2.26 to 2.44 Å and 1 La at 2.38 Å. At a charge of 0, it has 1 O at 1.49 Å. At a charge of +2, it has 2 O at 1.47 to 1.50 Å. At a charge of +4, with two unpaired electrons and 53% of the atoms' spin on two O, it has 2 O at 1.36 Å, and one La atom has moved 1.2 Å away from it.", "At a charge of +4, HSE06 leaves a force of 1.7 eV/Å, net of any in the perfect cell, on an atom, so that state might gain up to some tenths of an eV by relaxing.", "In the study in r²SCAN, the last hole at a charge of +4 is bound hardly more deeply, if at all, than one that traps itself in the perfect crystal, which gains 0.70 eV with its self-interaction avoided. So it may belong or pass to the host, and that charge may not be stable. In such a compound of Ta, HSE06's gap may be too wide as well as too narrow, and the levels' depths err with it."]}, "run_times": {"this_property": ["Our DFT code, r²SCAN single point (24 atoms, 32 k-points): 9 s on 4 vCPUs (AMD EPYC 9R45).", "Our DFT code, HSE06 single point with band energies (24 atoms, 18 k-points, bands at 5 k-points): 2.4 min on 16 vCPUs (AMD EPYC).", "Our DFT code, r²SCAN single point with band energies (24 atoms, 54 k-points, bands at 4 k-points): 18 s on 4 vCPUs (Intel Xeon Platinum 8488C).", "Our DFT code, r²SCAN DFPT Γ-point phonons, permittivity and Born charges with their ground state (24 atoms, 32 k-points, further k-points of its own for the field's response): 7.3 min on 4 vCPUs (Intel Xeon Platinum 8488C).", "Our DFT code, r²SCAN DFPT Γ-point phonons with their ground state (24 atoms, 120 k-points): 90 s on 16 vCPUs (AMD EPYC).", "pydefect, finite-size charge corrections, 31 runs: 2 to 3 s each on 4 vCPUs (AMD EPYC), summing to 67 s.", "Its runs, timed or not, include those on the perfect crystal, and the semilocal search for the defect's structures."]}}